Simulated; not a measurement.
{"formula": "Ho2Au5F21", "space_group": "P-1", "property": "Bader charges", "method": {"name": "r²SCAN, with Bader's analysis of the density", "program": "our DFT code", "known_error": "In our tests on ten compounds of lanthanides with 4f in the core, our DFT code's charge on the lanthanide was 0.03 to 0.08 e higher than VASP's, and no other element's differed by more."}, "notes": ["Sites are numbered by element in the order of the structure's list, and are given only where an element's atoms differ by 0.05 e or more.", "A Bader charge is not an oxidation state: in a salt it's usually smaller, and in an alloy it also counts how the atoms share the space.", "Our own script averages the atoms' charges, and gives any maximum of the density on a bond between two like atoms of a non-metal or metalloid to those atoms.", "The values leave out spin–orbit coupling.", "The remaining notes are on the crystal's structure and ground state.", "Ho is calculated as trivalent, with its 4f electrons held in the core, so their moment and levels are left out. Its PAW file is pslibrary's, regenerated with an added f projector that was set by agreement with VASP.", "The gap in r²SCAN is usually too narrow, but the 4f levels that are left out, above all Pr's and Tb's, can really lie inside a wide gap, and make the real one narrower still.", "With spin–orbit coupling a gap in r²SCAN is usually too narrow, so it needn't be nearer the real one than the gap without.", "The ground state's values with spin–orbit coupling are our DFT code's without it, plus the changes that VASP finds in r²SCAN, since our DFT code can't add it with our PAW files that hold 4f electrons in the core."], "caution": "The crystal's structure or ground state is in some doubt; see the notes after the results.", "values": {"mean_charges_e": {"Ho": 2.43, "Au": 1.59, "F": -0.61}, "charges_of_unlike_sites_e": {"F1": -0.77, "F2": -0.77, "F3": -0.62, "F4": -0.61, "F5": -0.62, "F6": -0.61, "F7": -0.6, "F8": -0.63, "F9": -0.6, "F10": -0.6, "F11": -0.59, "F12": -0.6, "F13": -0.57, "F14": -0.56, "F15": -0.63, "F16": -0.64, "F17": -0.54, "F18": -0.62, "F19": -0.55, "F20": -0.64, "F21": -0.59, "F22": -0.61}, "mean_basin_volumes_Å3": {"Ho": 12.0, "Au": 18.4, "F": 13.7}}, "structure": {"cell": {"a": 7.814, "b": 8.993, "c": 11.806, "alpha": 89.1, "beta": 87.12, "gamma": 87.32}, "sites": [["Ho", "2i", 0.1647, 0.1831, -0.0029], ["Ho", "2i", 0.1769, 0.3129, 0.4946], ["Au", "2i", 0.0579, 0.5072, 0.7879], ["Au", "2i", 0.0608, 0.981, 0.7005], ["Au", "2i", 0.3163, 0.7202, 0.405], ["Au", "2i", 0.3368, 0.7766, 0.0938], ["Au", "2i", 0.4751, 0.7486, 0.761], ["F", "1a", 0, 0, 0], ["F", "1g", 0, 0.5, 0.5], ["F", "2i", 0.0056, 0.1436, 0.421], ["F", "2i", 0.0716, 0.397, 0.0881], ["F", "2i", 0.0735, 0.7237, 0.3749], ["F", "2i", 0.0824, 0.1228, 0.1881], ["F", "2i", 0.095, 0.3857, 0.3105], ["F", "2i", 0.0987, 0.7322, 0.073], ["F", "2i", 0.1448, 0.1103, 0.8119], ["F", "2i", 0.2009, 0.414, 0.6681], ["F", "2i", 0.2044, 0.0852, 0.5908], ["F", "2i", 0.2046, 0.3971, 0.89], ["F", "2i", 0.2886, 0.7154, 0.8673], ["F", "2i", 0.3181, 0.7406, 0.6432], ["F", "2i", 0.3246, 0.9692, 0.0151], ["F", "2i", 0.3356, 0.5071, 0.4442], ["F", "2i", 0.306, 0.9232, 0.3586], ["F", "2i", 0.3435, 0.2113, 0.3531], ["F", "2i", 0.3571, 0.5921, 0.1749], ["F", "2i", 0.3745, 0.244, 0.1113], ["F", "2i", 0.4267, 0.1849, 0.8839], ["F", "2i", 0.4437, 0.2686, 0.5648]], "relaxed_in": "r²SCAN", "starting_structure": "a measured one from the Crystallography Open Database"}, "ground_state": {"method": "r²SCAN", "program": "our DFT code", "energy_above_hull_meV_per_atom": 0, "magnetic_order_without_4f_moments": "none"}, "notes_on_the_results": {"notes": ["The basins leave out 3% of the cell, where the density is under 0.001 electrons per bohr³.", "The remaining notes are on the crystal's structure and ground state.", "The ground state's band edges weren't searched for again with spin–orbit coupling, so its gap with that may be too wide."]}, "run_times": {"this_property": ["Our DFT code, r²SCAN single point with Bader charges (56 atoms, 48 k-points): 89 s on 16 vCPUs (Intel Xeon)."]}}